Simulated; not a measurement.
{"formula": "Sr2Ga2S5", "space_group": "Pbca", "property": "lattice thermal conductivity", "of": {"temperature_K": 600}, "method": {"name": "the phonons' Boltzmann equation with three-phonon, four-phonon and isotope scattering, and wave-like tunnelling between branches, on forces from r²SCAN", "program": "The DFT code, phono3py 4.13 and FourPhonon 1.3, with our own scripts for the force constants", "known_error": "In our test of r²SCAN near 300 K on 7 crystals with such strongly damped phonons, it was typically a factor of 1.4 from the measured value, and mostly too low."}, "notes": ["The conductivity is a mean over directions, for the perfect lattice as it is at 0 K, whether or not that survives to this temperature.", "The force constants were fitted to the forces in 36 randomly displaced supercells, with Born charges found by perturbation theory with r²SCAN.", "The strongest bonds set the cubic forces' share, which says little of a loosely held atom.", "The carriers' medians are weighted by the heat that each mode carries, and that of the free path needn't be the product of the other two. These medians follow whichever modes still carry the heat, so more scattering can raise them.", "Branches are counted from the lowest at each wavevector.", "The phonons' mesh has 45 wavevectors, and a listed mode's share of the heat is that of all its equivalent wavevectors together. The modes nearest Γ also stand for the longer waves that the mesh misses, so their shares, and those of the lowest frequencies, depend on the mesh.", "Tunnelling between branches is in the conductivity, and is left out of the shares of the heat and of the medians.", "An element's sites are numbered in the order in which the structure lists them.", "Wavevectors q are in the reciprocal axes of the conventional cell.", "The remaining notes are on the crystal's structure and ground state.", "The gap in r²SCAN is typically 20 to 30% too narrow, by our tests."], "caution": "Some of these results are doubtful; see the notes after them.", "structure": {"cell": {"a": 11.202, "b": 12.569, "c": 12.065}, "sites": [["Sr", "8c", -0.0005, 0.1972, 0.0236], ["Sr", "8c", 0.2478, 0.191, 0.7455], ["Ga", "8c", 0.06, 0.5485, 0.2039], ["Ga", "8c", 0.2245, 0.0273, 0.4633], ["S", "8c", 0.0067, 0.7181, 0.2235], ["S", "8c", 0.0709, 0.5635, 0.8834], ["S", "8c", 0.0964, 0.0243, 0.8788], ["S", "8c", 0.2355, 0.2045, 0.4851], ["S", "8c", 0.2484, 0.0396, 0.1375]], "relaxed_in": "r²SCAN", "starting_structure": "a measured one from the Crystallography Open Database"}, "values": {"conductivity_W_per_m_K": 0.91, "conductivity_by_axis_W_per_m_K": {"a": 0.98, "b": 0.75, "c": 1.0}, "isotopically_pure_conductivity_W_per_m_K": 0.92, "conductivity_in_100_nm_grains_W_per_m_K": 0.76, "conductivity_by_axis_within_one_100_nm_grain_W_per_m_K": {"a": 0.77, "b": 0.67, "c": 0.85}, "frequency_below_which_heat_is_carried_in_100_nm_grains_cm-1": {"50%": 35, "90%": 88}, "percent_of_heat_by_the_lowest_three_branches_in_100_nm_grains": 66, "lattice_thermal_diffusivity_mm2_per_s": 0.53, "isochoric_heat_capacity_MJ_per_m3_K": 1.71, "heat_carriers": {"median_free_path_nm": 17, "median_speed_km_per_s": 2.4, "median_lifetime_ps": 6.5, "percent_of_heat_capacity_that_carries_half_the_heat": 0.32}, "frequency_below_which_heat_is_carried_cm-1": {"50%": 34, "90%": 71}, "percent_of_heat_by_frequency_cm-1": {"0 to 20": 14, "20 to 40": 56, "40 to 60": 18, "60 to 80": 3, "80 to 100": 2, "100 to 120": 2, "over 120": 5}, "percent_of_heat_by_branch": {"1": 22, "2": 38, "3": 12, "4": 5, "5": 5, "6": 2, "7 to 216": 14}, "modes_that_carry_the_most_heat": [{"branch": 2, "at": "q = (1/5, 0, 0)", "equivalent_wavevectors": 2, "frequency_cm-1": 18, "speed_km_per_s": 3.0, "lifetime_ps": 54, "percent_of_heat": 10.5}, {"branch": 2, "at": "q = (0, 0, 1/3)", "equivalent_wavevectors": 2, "frequency_cm-1": 28, "speed_km_per_s": 2.9, "lifetime_ps": 26, "percent_of_heat": 9.3}, {"branch": 3, "at": "q = (1/5, 0, 0)", "equivalent_wavevectors": 2, "frequency_cm-1": 25, "speed_km_per_s": 4.0, "lifetime_ps": 15, "percent_of_heat": 5.4}, {"branch": 3, "at": "q = (0, 1/3, 0)", "equivalent_wavevectors": 2, "frequency_cm-1": 38, "speed_km_per_s": 4.0, "lifetime_ps": 6.9, "percent_of_heat": 4.5}, {"branch": 2, "at": "q = (0, 1/3, 1/3)", "equivalent_wavevectors": 4, "frequency_cm-1": 35, "speed_km_per_s": 2.6, "lifetime_ps": 8.7, "percent_of_heat": 3.7}, {"branch": 1, "at": "q = (1/5, 1/3, 1/3)", "equivalent_wavevectors": 8, "frequency_cm-1": 35, "speed_km_per_s": 2.4, "lifetime_ps": 5.2, "percent_of_heat": 3.5}, {"branch": 2, "at": "q = (1/5, 1/3, 0)", "equivalent_wavevectors": 4, "frequency_cm-1": 28, "speed_km_per_s": 2.6, "lifetime_ps": 7.7, "percent_of_heat": 3.2}, {"branch": 5, "at": "q = (1/5, 1/3, 0)", "equivalent_wavevectors": 4, "frequency_cm-1": 45, "speed_km_per_s": 3.6, "lifetime_ps": 3.9, "percent_of_heat": 3.2}], "heat_capacity_weighted_anharmonic_linewidth_percent_of_frequency": 4.8, "cubic_forces_at_classical_thermal_displacements_percent_of_harmonic": 26, "four_phonon_percent_of_heat_carrying_phonons_scattering": 10, "tunnelling_percent_of_conductivity": 36}, "ground_state": {"method": "r²SCAN", "program": "dft", "energy_above_hull_meV_per_atom": 7, "magnetic_order": "none"}, "notes_on_the_results": {"notes": ["The conductivity would be 7% higher without four-phonon scattering, and unchanged in the relaxation-time approximation.", "Our own correction for the longest sound waves, which phono3py's mesh samples poorly, gives 15% of the conductivity.", "The grains' walls are taken to scatter every phonon. The conductivity in grains includes 0.33 W/(m K) of tunnelling, which was calculated again with the walls' scattering added to the modes' widths. The values by axis within one grain include tunnelling.", "Tunnelling isn't calculated again for the mean values without four-phonon scattering and with one isotope of each element, but is held at 0.33 W/(m K).", "By the fitted force constants, the lowest optical mode at Γ is 52 cm⁻¹, with 73% of its kinetic energy on Sr (49% on Sr1 and 24% on Sr2), 17% on S and 10% on Ga; and the lowest mode of the waves that double the cell, at q = (0, 1/2, 0), is 31 cm⁻¹, moving the atoms mostly along a, with 40% of its kinetic energy on Sr (21% on Sr1 and 19% on Sr2), 32% on S and 28% on Ga (14% on Ga1 and 14% on Ga2). Under 40 cm⁻¹ the fit can be off by tens of cm⁻¹, and can hide a weak instability. A mode can be low because its atoms are heavy, so these shares needn't show which atom is held most loosely.", "At 600 K its phonons are strongly damped. Heat then also shifts their frequencies, which is left out, and can change the value by a third or more.", "A separate calculation of its harmonic spectrum, by frozen waves, found no imaginary mode at its own wavevectors."]}, "run_times": {"this_property": ["Drawing of randomly displaced supercells: 9 s on 4 vCPUs (AMD EPYC).", "r²SCAN single point, 21 runs: from 25 s (288 atoms, 1 k-point) to 3.8 min (360 atoms, 4 k-points) on 16 vCPUs, summing to 25 min.", "r²SCAN single point, 11 runs: from 4 s (288 atoms, 1 k-point) to 8 s (360 atoms, 4 k-points) on one H100 GPU, summing to 62 s.", "r²SCAN single point, 8 runs (216 atoms): from 64 s (1 k-point) to 6.1 min (2 k-points) on 4 vCPUs, summing to 24 min.", "r²SCAN DFPT permittivity and Born charges with their ground state (72 atoms, 8 k-points, further k-points of its own for the field's response): 2.4 min on 16 vCPUs (AMD EPYC).", "phono3py and FourPhonon, phonon Boltzmann transport with three-phonon scattering and randomly sampled four-phonon processes, after a fit of force constants to given forces (72 atoms, 45 three-phonon q-points): 16 min on 16 vCPUs (Intel Xeon).", "Together these used 13 vCPU-hours and 62 s of an H100."]}}